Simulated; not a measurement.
{"series": "Knocking atoms off bare Al(111), then modified (added F: 24 in the cell, or 29.0 per nm²), along the normal", "what_changes": "the kicked atoms", "about": "These values are gathered from the members' own records, and the series may have further members that aren't given here. A pair of members is compared in the methods that have both. The methods disagree on it if two put it in opposite orders, each by more than any stated margin, and it's otherwise too close to tell if one is within that margin. Signs are counted likewise. A percentage is null where the mean size is within the margin. Agreement between methods doesn't show that they're right.", "quantities": [{"quantity": "the least kick that takes it off, in eV", "methods_and_checks": ["Molecular dynamics in r²SCAN in VASP, on few k-points, with each threshold found to within 3%. Where surfaces are compared, each has one site, chosen for its few bonds to the host, and beside a foreign atom if any is. It needn't be the easiest site. A group's atoms all get the same velocity, and the threshold for a recoil of just one of them could be quite different. A sample was searched again in other functionals. Three thresholds in r²SCAN were checked against electron-beam damage. A threshold's largest part is the energy to free an atom, which was checked by 24 elements' cohesive energies, without zero-point or spin–orbit terms. In r²SCAN those are a mean of 0.36 eV (6%) off, and the differences between elements 0.51 eV (25%), of which 94% have the right sign. The three thresholds meet the marks that were set beforehand, but those differences miss theirs, of 20%, so a comparison between elemental solids is rough."], "members": [{"member": "Al from atom 72, with 9 bonds to Al and F", "note": "It probably has to squeeze past another atom.", "r²SCAN": 22.1}, {"member": "F from atom 64, with 2 bonds to Al", "note": "Its own record lists doubts.", "r²SCAN": 10.3}]}, {"quantity": "the frozen removal energy, in eV", "methods_and_checks": ["In VASP, on few k-points. The energy to take the kicked atoms far away with every atom frozen, theirs and the slab's, as single points on the r²SCAN structure. The slab and the free atoms are each neutral, and each the lowest that a few starting spins led to. The other methods start from r²SCAN's electronic states, and only rVV10 has long-range dispersion. Nothing relaxes, so it's more than a desorption energy. It can't be measured."], "members": [{"member": "Al from atom 72, with 9 bonds to Al and F", "r²SCAN": 17.63, "r²SCAN+rVV10": 17.8, "PBEsol": 16.88, "RPBE": 15.24}, {"member": "F from atom 64, with 2 bonds to Al", "note": "Its own record lists doubts.", "r²SCAN": 7.96, "r²SCAN+rVV10": 8.02, "PBEsol": 8.06, "RPBE": 7.32}], "agreement": {"margin": 0.1, "all methods": {"on_each_member's_sign": {"agree": 2, "disagree": 0}, "on_each_pair's_order": {"agree": 1, "disagree": 0}}, "r²SCAN+rVV10 against r²SCAN": {"on_each_member's_sign": {"agree": 2, "disagree": 0}, "on_each_pair's_order": {"agree": 1, "disagree": 0}, "mean_difference": 0.115, "mean_absolute_difference_as_percent_of_the_mean_size": 0.9, "mean_absolute_difference_in_changes_between_members_as_percent_of_their_mean_size": 1.1}, "PBEsol against r²SCAN": {"on_each_member's_sign": {"agree": 2, "disagree": 0}, "on_each_pair's_order": {"agree": 1, "disagree": 0}, "mean_difference": -0.325, "mean_absolute_difference_as_percent_of_the_mean_size": 3.3, "mean_absolute_difference_in_changes_between_members_as_percent_of_their_mean_size": 8.8}, "RPBE against r²SCAN": {"on_each_member's_sign": {"agree": 2, "disagree": 0}, "on_each_pair's_order": {"agree": 1, "disagree": 0}, "mean_difference": -1.51, "mean_absolute_difference_as_percent_of_the_mean_size": 11.8, "mean_absolute_difference_in_changes_between_members_as_percent_of_their_mean_size": 18.1}}}]}